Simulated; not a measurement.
{"formula": "Ti2Ir3Pt3", "space_group": "Pmmm", "property": "orbital make-up of the electronic states", "method": {"name": "r²SCAN, with Löwdin's projections of the states", "program": "our DFT code", "known_error": "In our tests on 61 crystals, our DFT code and VASP agreed within 0.05 eV on a centre and 1 point on a share nine times in ten, but another choice of orbitals often changes a share by 10 to 60% of itself, and typically moves a centre by 0.1 eV, or by 0.3 for an early metal's d and 0.7 for a metal's p."}, "notes": ["Our DFT code projects the states on free atoms' orbitals, made orthogonal by Löwdin's method, and our own script averages over energy, so counts and shares are approximate.", "A shell's centre is the mean energy of the middle 80% of its filled states, over all its element's atoms, and its marks are the means around their 10% and 90% points. Its count includes its share of the bonds, so a formally empty shell has one too.", "Energies are from the Fermi level, and states are counted down to −12 eV, or −17 for Ti 3d. A shell may have gaps between its marks, so its centre is a mean and needn't be a level. Weight in a distant band can pull a mark far out, and the centre too.", "Densities of states are of both spins, and are converged to about 5%, except beside narrow peaks and in dips. Those at the Fermi level are averaged over about 0.1 eV, so beside a steep edge they take in its tail.", "The rest of the states lies in shells that aren't named, such as most elements' outer s, or in no orbital, as between the atoms. Most metals' empty p shells aren't projected on, so their neighbours' counts and shares take in part of that weight.", "These states are calculated without spin–orbit coupling, which would split Ir 5d and Pt 5d."], "structure": {"cell": {"a": 3.878, "b": 3.925, "c": 7.668}, "sites": [["Ti", "2q", 0, 0, 0.2452], ["Ir", "1b", 0.5, 0, 0], ["Ir", "1d", 0.5, 0, 0.5], ["Ir", "1e", 0, 0.5, 0], ["Pt", "1g", 0, 0.5, 0.5], ["Pt", "2t", 0.5, 0.5, 0.2483]], "relaxed_in": "r²SCAN", "starting_structure": "a calculated one from the Alexandria database"}, "values": {"filled_shells": {"Ti 3d": {"electrons_per_atom": 2.8, "centre_eV": -3.06, "lower_mark_eV": -6.3, "upper_mark_eV": -0.9}, "Ir 5d": {"electrons_per_atom": 7.9, "centre_eV": -3.41, "lower_mark_eV": -6.2, "upper_mark_eV": -1.1}, "Pt 5d": {"electrons_per_atom": 8.8, "centre_eV": -4.34, "lower_mark_eV": -6.5, "upper_mark_eV": -1.7}}, "states_at_the_fermi_level_per_eV_per_atom": 0.43, "mean_states_per_eV_per_atom_in_ranges_from_the_fermi_level": {"−1.5 to 0 eV": 0.68, "−0.3 to 0 eV": 0.38, "0 to 0.3 eV": 0.51, "0 to 1.5 eV": 0.9}, "shares_at_the_fermi_level_percent": {"Ir 5d": 49, "Pt 5d": 32, "Ti 3d": 12, "the rest": 7}, "states_at_the_fermi_level_per_eV_per_atom_of_its_element": {"Ti 3d": 0.2, "Ir 5d": 0.56, "Pt 5d": 0.37}}, "ground_state": {"method": "r²SCAN", "program": "our DFT code", "energy_above_hull_meV_per_atom": 3, "magnetic_order": "none"}, "notes_on_the_results": {"notes": ["Within 1.5 eV of the Fermi level the density of states, per eV and atom and averaged over about 0.1 eV, is highest (1.99) at +1.25 eV. Within 1.5 eV of the Fermi level it is lowest (0.29) at +0.70 eV."]}, "run_times": {"this_property": ["Our DFT code, r²SCAN single point with density of states (8 atoms, 405 k-points, 2,601-point k-mesh for the density of states): 21 s on 16 vCPUs (AMD EPYC)."]}}